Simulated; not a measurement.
{"formula": "CrC6O6", "space_group": "Pnma", "property": "relaxed structure and ground state", "method": {"name": "HSEsol", "program": "dft", "in_general": "The crystal is relaxed with density functional theory in a plane-wave PAW code, using HSEsol, a hybrid of PBEsol with a quarter of exact exchange at short range, with spin. DFT starts from a learned potential's guess (PET-MAD or PET-OMat) where that lies near the starting structure, and from the starting structure too where the guess goes far. A few collinear magnetic orders are tried wherever a moment survives, and the relaxation keeps the starting symmetry unless such an order lowers it. All this is at 0 K, for perfectly ordered crystals, without zero-point energy, spin–orbit coupling, a Hubbard U or long-range dispersion forces. Here r²SCAN relaxes each crystal first and searches its magnetic orders. HSEsol then relaxes it again on a coarser k-mesh, and its energy is corrected to the usual mesh by the change that r²SCAN shows between the two. In HSE06, where we tested it, that leaves an error of about 2 meV per atom in an insulator, and up to 20 in a metal. Where both functionals give a crystal no moments and a gap of over 0.15 eV, and r²SCAN shows that the coarser mesh displaces its structure, that is corrected in the same way.", "caveats": ["HSEsol keeps HSE06's screening length, which HSE06's authors chose partly by its agreement with 13 solids' measured band gaps, and this crystal may have been among them."]}, "structure": {"cell": {"a": 12.322, "b": 11.382, "c": 6.572}, "sites": [["Cr", "4c", 0.1294, 0.25, 0.0484], ["C", "4c", 0.0476, 0.25, 0.8075], ["C", "4c", 0.2124, 0.25, 0.2876], ["C", "8d", 0.0384, 0.134, 0.158], ["C", "8d", 0.2191, 0.1325, 0.9384], ["O", "4c", 0.2626, 0.25, 0.4325], ["O", "4c", 0.4988, 0.25, 0.839], ["O", "8d", 0.0174, 0.5644, 0.7762], ["O", "8d", 0.2274, 0.5611, 0.3718]], "relaxed_in": "HSEsol", "starting_structure": "a calculated one from the Materials Project", "before_relaxation": {"space_group": "Pnma", "cell": {"a": 11.506, "b": 10.864, "c": 6.204}, "sites": [["Cr", "4c", 0.1278, 0.25, 0.0609], ["C", "4c", 0.0393, 0.25, 0.804], ["C", "4c", 0.2177, 0.25, 0.3158], ["C", "8d", 0.0295, 0.1273, 0.1773], ["C", "8d", 0.224, 0.1256, 0.9426], ["O", "4c", 0.2726, 0.25, 0.4712], ["O", "4c", 0.4864, 0.25, 0.8535], ["O", "8d", 0.0311, 0.5528, 0.7538], ["O", "8d", 0.2192, 0.5491, 0.3697]]}}, "values": {"volume_Å3_per_atom": 17.73, "density_g_per_cm3": 1.59, "formation_energy_eV_per_atom": -0.693, "band_gap_eV": 5.05, "least_direct_gap_eV": 5.05, "magnetic_order": "none"}, "notes_on_the_results": {"notes": ["Relaxed CrC₆O₆: space group Pnma, 52 atoms in the primitive cell, 17.73 Å³ per atom, 1.59 g/cm³", "Neighbours: Cr has 6 C at 1.88 Å [CrC₆ octahedron]. C1, C2, C3 and C4 have 1 O at 1.13 to 1.14 Å and 1 Cr at 1.88 Å (O–C–Cr 179 to 180°). O1, O2, O3 and O4 have 1 C at 1.13 to 1.14 Å.", "The strongest bonds, judged by their lengths, form separate CrC₆O₆ groups, and the shortest contact between those is O–O at 3.31 Å.", "DFT ends in this structure both from the starting structure and from a learned potential's guess. Those two relaxations were in r²SCAN, from whose result HSEsol went on.", "Formation energy: −0.693 eV per atom, from antiferromagnetic bcc Cr (space group Im-3m), graphite (space group P6_3/mmc) and O₂ molecules.", "Magnetism: no moments. No lower state with moments came from a search in r²SCAN, or from a start with high spins in HSEsol.", "r²SCAN had relaxed the crystal to 15.49 Å³ per atom.", "Band gap (HSEsol): 5.05 eV, direct, at Γ. On this structure r²SCAN's gap is 4.16 eV, and direct."]}, "run_times": {"this_calculation": ["The learned potential PET-OMat, first guess at the structure, which DFT may not use (52 atoms): 15 s on 4 vCPUs (AMD EPYC).", "r²SCAN single point, 3 runs (52 atoms): from 17 s (12 k-points, spin-polarised) to 35 s (54 k-points) on 16 vCPUs, summing to 69 s.", "r²SCAN single point (52 atoms, 4 k-points): 10 s on 4 vCPUs (AMD EPYC).", "r²SCAN relaxation, 4 runs (52 atoms): from 11 s (12 k-points, 2 steps) to 23 s (12 k-points, 8 steps) on 16 vCPUs (AMD EPYC), summing to 64 s.", "HSEsol single point, 3 runs (52 atoms, 4 k-points): from 3.6 min to 7.3 min (spin-polarised) on 16 vCPUs, summing to 15 min.", "HSEsol single point (52 atoms, 8 k-points): 93 s on 32 vCPUs (AMD EPYC).", "PBEsol+U single point (52 atoms, 4 k-points, spin-polarised): 18 s on 4 vCPUs (Intel Xeon).", "HSEsol relaxation (52 atoms, 4 k-points, 12 steps): 43 min on 16 vCPUs (Intel Xeon).", "r²SCAN single point with band energies, 2 runs (52 atoms, 12 k-points): 20 s (bands at 4 k-points) and 58 s (bands at 39 k-points) on 16 vCPUs (Intel Xeon).", "Together these used 17 vCPU-hours."]}}